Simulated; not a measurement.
{"formula": "MoRh", "space_group": "Pmma", "property": "core-level shift in X-ray photoemission", "of": {"line": "Mo 3d", "reference": "molybdenum, in space group 229"}, "method": {"name": "r²SCAN without spin–orbit coupling, with a core electron lifted to the Fermi level on one atom in a supercell of 32 atoms, and the valence electrons relaxed (ΔSCF). Our own script subtracts the reference crystal's result", "program": "VASP 6.6.1", "known_error": "In our tests on 43 lines of metals it missed the measured shifts by 0.3 eV on average, and Pd's and Pt's in intermetallics were about 0.6 too high."}, "notes": ["A positive shift is a higher binding energy than the reference's. The initial-state part is from the level's depth in the ground state, and the screening part is positive where the hole is screened less well than in the reference. Satellites, vibrations and surfaces are left out.", "The level's depth is from the crystal's own cell, and the screening part from two runs of the supercell with the same settings, with the hole and without. There the hole's atom is a species of its own, and the others may have softer PAW files.", "The reference was calculated at its measured structure."], "values": {"binding_energy_from_the_fermi_level_eV": 227.47, "binding_energy_shift_eV": -0.43, "initial_state_part_eV": -0.25, "screening_part_eV": -0.18, "counted_from": "the Fermi level", "reference_counted_from": "the Fermi level"}, "structure": {"cell": {"a": 4.406, "b": 2.734, "c": 4.807}, "sites": [["Mo", "2e", 0.25, 0, 0.1709], ["Rh", "2f", 0.25, 0.5, 0.6738]], "relaxed_in": "r²SCAN", "starting_structure": "a calculated one from the Materials Project"}, "ground_state": {"method": "r²SCAN", "program": "our DFT code", "energy_above_hull_meV_per_atom": 0, "magnetic_order": "none"}, "run_times": {"this_property": ["VASP, r²SCAN ground state with its core levels, 2 runs: 26 s (1 atom, 24×24×24 k-mesh) and 2.0 min (4 atoms, 3,520 k-points) on 16 vCPUs.", "VASP, r²SCAN ΔSCF core-level binding energy from a ground state and a core-hole run, 2 runs (4×4×4 k-mesh): 4.3 min (27 atoms) and 11 min (32 atoms) on 16 vCPUs.", "Together these used 4.7 vCPU-hours.", "Its runs, timed or not, include those on its reference."]}}